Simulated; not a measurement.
{"formula": "Mg6PdZn", "space_group": "I4/mmm", "property": "optical response and colour of a metal", "method": {"name": "r²SCAN", "program": "dft", "known_error": "In our tests on 21 metals, its reflectance near 633 nm missed the measured one by 4 percentage points in the median, but by 19 to 28 in copper, TiN and AuAl₂, and in an earlier test by 38 in VN."}, "notes": ["The spectrum is that of independent particles, without local fields or spin–orbit coupling. The free electrons' damping isn't calculated, but taken as 0.1 eV. The transitions between bands are smeared by 0.1 eV, and their lifetimes, which would smooth peaks and dips, are left out.", "A reflectance is a flat surface's at normal incidence, and the colour is that of its mirror reflection in daylight. They and ε are means over polarisations. The film is free-standing and has that mean ε, and the sunlight is AM1.5G. The sphere is far smaller than the wavelength, and a value for a range is a mean over photon energy.", "The lowest plasmon is taken as the first energy at which ε₁ rises through zero with an ε₂ under 2, or under 5 if that zero is sharp. The strongest peak of energy loss can lie far higher. Over 8 eV ε₁ often grazes zero, so the plasmon can be many eV wide, and another zero could have counted. Its energy hasn't been tested against measurement."], "values": {"unscreened_plasma_energy_of_free_electrons_eV": 6.9, "least_unscreened_plasma_energy_over_polarisations_eV": 6.28, "polarisation_of_plasmon_and_onset": "across c", "lowest_plasmon_eV": 11.47, "interband_onset_eV": null, "reflectance_percent": {"450 nm": 83, "550 nm": 81, "633 nm": 80, "650 nm": 80}, "permittivity_at_633_nm": {"ε1": -26, "ε2": 20}, "interband_ε2": {"0.5 eV": 61, "0.75 eV": 34, "1 eV": 50, "1.25 eV": 44, "1.5 eV": 29, "2 eV": 18, "3 eV": 4.6, "5 eV": 2.0}, "plasmonic_quality_−ε1/ε2_at_633_nm": 1.3, "colour_CIELAB": {"L*": 92, "a*": 0, "b*": -1, "C*": 1}, "sunlight_absorbed_by_an_opaque_piece_percent": 19, "daylight_through_a_10_nm_film_percent": 19, "width_of_hyperbolic_range_eV": 0.0, "absorption_of_a_small_sphere_in_water_um2_per_um3": {"400 to 700 nm": 8.5, "700 to 1350 nm": 2.5}, "mean_interband_ε2_from_800_to_2500_nm": 42}, "structure": {"cell": {"a": 4.605, "c": 14.546}, "sites": [["Mg", "4e", 0, 0, 0.2474], ["Mg", "8g", 0, 0.5, 0.1057], ["Pd", "2a", 0, 0, 0], ["Zn", "2b", 0, 0, 0.5]], "relaxed_in": "r²SCAN", "starting_structure": "a calculated one from the Alexandria database"}, "ground_state": {"method": "r²SCAN", "program": "dft", "energy_above_hull_meV_per_atom": 36, "magnetic_order": "none"}, "notes_on_the_results": {"notes": ["The free electrons' plasma energy is 6.90 eV (7.2 across c and 6.3 along c). The plasmon is given for light polarised across c, where the crystal conducts best. With the transitions between bands, the lowest plasmon lies at 11.47 eV, where that polarisation's ε₁ rises through zero and ε₂, with the free electrons' part, is 0.40.", "Up to 8 eV, the mean ε₂ of the transitions between bands has a local peak of 54 at 1.1 eV. For light polarised across c, the ε₂ of the transitions between bands is already over 1 at 0.3 eV, the lowest energy that is looked at, so no onset is given. A clear window, in which it stays under 1 just above the plasmon, is looked for only where the plasmon lies under 5 eV.", "At 633 nm, depending on the polarisation, it reflects 79% across c and 83% along c, a contrast of 4 points.", "The absorption of a small sphere of it in water has no strong, clear peak between 0.5 and 5 eV, but rises to 266 μm² per μm³ by 5 eV. The sphere's plasmon needs ε₁ near −3.5 and a small ε₂."]}, "run_times": {"this_property": ["r²SCAN single point with independent-particle optics (8 atoms, 400 k-points, 200-point k-mesh for the optics, 97 bands, k·p interpolation between the k-points): 47 s on 4 vCPUs (AMD EPYC)."]}}